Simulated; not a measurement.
{"formula": "Hg3S2Cl2", "space_group": "I2_13", "property": "dielectric response", "method": {"name": "r²SCAN perturbation theory for the field, and r²SCAN+rVV10 finite displacements for the vibrations, at 0 K", "program": "dft", "known_error": "In our tests against measurements, in r²SCAN, electronic permittivities of main-group and closed-shell compounds were typically 4% too high (65 crystals), and static ones under 20 were 4% off (85, mostly measured at room temperature)."}, "notes": ["The indices and the reflectance, at normal incidence, hold well below the gap and above the vibrations, and the polarisability is by Clausius and Mossotti's relation.", "Tensors have x along a and y in the plane of a and b, and a Born tensor is that of the atom at its site's listed position, with a row for each direction of the field.", "The listed frequencies are harmonic, at Γ and transverse, with each degenerate set given once. Stability away from Γ wasn't calculated.", "The static permittivity is for a cell that keeps its shape, so it leaves out any part from a piezoelectric strain.", "The values leave out spin–orbit coupling.", "The remaining notes are on the crystal's structure and ground state.", "The gap in r²SCAN+rVV10 is typically 20 to 30% too narrow, by our tests."], "caution": "Some of these results are doubtful; see the notes after them.", "structure": {"cell": {"a": 8.941}, "sites": [["Hg", "12b", 0.3032, 0, 0.25], ["S", "8a", 0.2681, 0.2681, 0.2681], ["Cl", "8a", 0.0131, 0.0131, 0.0131]], "relaxed_in": "r²SCAN+rVV10", "starting_structure": "a measured one from the Crystallography Open Database"}, "values": {"static_permittivity": 12.6, "electronic_permittivity": 4.93, "ionic_permittivity": 7.69, "refractive_index": 2.22, "principal_refractive_indices": [2.221, 2.221, 2.221], "birefringence": 0.0, "reflectance_below_the_gap": 0.144, "electronic_polarisability_Å3_per_formula_unit": 24.2, "static_permittivity_tensor": [[12.6, 0, 0], [0, 12.6, 0], [0, 0, 12.6]], "electronic_permittivity_tensor": [[4.93, 0, 0], [0, 4.93, 0], [0, 0, 4.93]], "born_charges_e": [{"site": "Hg", "mean": 2.04, "tensor": [[1.83, 0, 0], [0, 2.2, -0.18], [0, -0.6, 2.08]]}, {"site": "S", "mean": -1.24, "tensor": [[-1.24, 0.29, 0.32], [0.32, -1.24, 0.29], [0.29, 0.32, -1.24]]}, {"site": "Cl", "mean": -1.81, "tensor": [[-1.81, 0.21, 0.44], [0.44, -1.81, 0.21], [0.21, 0.44, -1.81]]}], "infrared_active_frequencies_cm-1": [29, 43, 69, 83, 98, 122, 140, 281, 304, 312], "permittivity_that_each_adds": [0.81, 0.22, 1.4, 0.44, 0.93, 2.68, 0.94, 0.03, 0.01, 0.22], "other_optical_frequencies_cm-1": [44, 56, 89, 116, 281, 283], "highest_polar_longitudinal_frequency_cm-1": 321}, "ground_state": {"method": "r²SCAN+rVV10", "program": "dft", "energy_above_hull_meV_per_atom": 0, "magnetic_order": "none"}, "notes_on_the_results": {"notes": ["Of the 7.69 that the ions add to the mean permittivity, 2.68 comes from the vibration at 122 cm⁻¹ (kinetic energy 83% Cl and 13% Hg), 1.40 from that at 69 cm⁻¹ (86% Hg) and 0.94 from that at 140 cm⁻¹ (95% Cl). The lowest vibration that adds 0.1 or more is at 29 cm⁻¹ (97% Hg), and adds 0.81. The polar vibrations' mean frequency, weighted by what each adds and taken over inverse squares, is 66 cm⁻¹.", "The lowest optical vibration's kinetic energy is 97% Hg, and the highest one's 80% S and 18% Hg.", "The stiffness against its softest strain is too small, or too uncertain, to tell whether the structure is mechanically stable.", "The remaining notes are on the crystal's structure and ground state.", "Only estimates put some other structures of this formula higher, so one may still be lower. They rest on stored DFT results in the DFT code's r²SCAN, shifted by a fit to the scale of the DFT code's r²SCAN+rVV10. Only the shift depends on structures that a learned potential relaxed."]}, "run_times": {"this_property": ["r²SCAN+rVV10 finite-difference Γ-point phonons with their ground state (14 atoms, 4×4×4 k-mesh): 62 s on 16 vCPUs (AMD EPYC).", "r²SCAN DFPT permittivity and Born charges with their ground state (14 atoms, 4×4×4 k-mesh, further k-points of its own for the field's response): 19 s on 16 vCPUs (AMD EPYC).", "Together these used 22 vCPU-minutes."]}}